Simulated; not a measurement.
{"formula": "CrHfTiO6", "space_group": "P4_2nm", "property": "relaxed structure and formation energy", "method": {"name": "r²SCAN+U (U = 1 eV on Cr and 1.4 eV on Ti)", "program": "dft", "known_error": "On oxides and halides with a U in our tests, it missed measured formation enthalpies by 0.03 eV per atom and volumes by 1% on average. Its competing phases and elements may have used any of our builds. Put on one zero, their energies agreed within 0.13 meV per atom in nine of ten, but about one magnetic run in fifty ended in another state."}, "notes": ["A learned potential took the relaxation's first steps, and DFT finished it. No distortion of lower symmetry was looked for, except any that an order of spins or orbitals brings, so the crystal may be unstable against one.", "The values with spin–orbit coupling rest on a further run, with no atom moved and the spins started along c. All the others leave it out.", "The hull is built from a list of measured and predicted phases of these elements, in the same method. Most of those were relaxed by a learned potential and then loosely by DFT, which in a few left the potential's cell as it was.", "The energies of the metals with a U, and of O₂, F₂ and Cl₂, each have a shift that is fitted to measured formation enthalpies.", "A label such as O1 counts that element's sites, in the structure's order.", "The formation energy is relative to Cr's fitted energy, hcp Hf, Ti's fitted energy and O₂'s fitted energy.", "Our list of phases has no other structure of this formula, so none was compared.", "r²SCAN+U can choose the wrong magnetic order, or give one to a crystal that really has none."], "caution": "Some of these results are doubtful; see the notes after them.", "values": {"formation_energy_eV_per_atom": -3.003, "energy_above_hull_meV_per_atom": 90, "band_gap_eV": 0.46, "gap_is_direct": false, "least_direct_gap_eV": 0.5, "density_g_per_cm3": 6.39, "volume_Å3_per_atom": 10.8, "magnetic_order": "ferromagnetic", "kind_of_order_is_decided_in_this_method": true, "net_moment_μB_per_formula_unit": 2.0, "formation_energy_with_spin_orbit_eV_per_atom": -3.002, "band_gap_with_spin_orbit_eV": 0.46, "dimensions_of_bonding": 3, "is_polar": true, "nearest_neighbours_Å": {"Cr–O": 1.9, "Ti–O": 1.94, "Hf–O": 2.05}, "neighbours": {"Cr": "6 O (2 at 1.90, 2 at 1.93 and 2 at 1.94 Å) [CrO₆ octahedron, angles 78 to 98°]", "Hf": "6 O (2 at 2.05, 2 at 2.07 and 2 at 2.10 Å) [HfO₆ octahedron, angles 79 to 100°]", "Ti": "6 O (2 at 1.94, 2 at 1.95 and 2 at 2.02 Å) [TiO₆ octahedron, angles 77 to 99°]", "O1": "1 Cr at 1.93 Å, 1 Ti at 1.94 Å and 1 Hf at 2.05 Å", "O2": "1 Cr at 1.94 Å, 1 Ti at 1.95 Å and 1 Hf at 2.07 Å", "O3": "1 Cr at 1.90 Å, 1 Ti at 2.02 Å and 1 Hf at 2.10 Å"}, "shortest_distances_of_other_pairs_Å": {"Cr–Ti": 3.02, "Cr–Hf": 3.02, "Hf–Ti": 3.09}, "lowest_mixture_of_other_formulas": [{"formula": "CrO2", "space_group": "P4_2/mnm", "share_of_atoms": 0.333, "formation_energy_eV_per_atom": -2.077, "structure_is_from": "the Materials Project"}, {"formula": "HfO2", "space_group": "P2_1/c", "share_of_atoms": 0.333, "formation_energy_eV_per_atom": -3.9, "structure_is_from": "the Materials Project"}, {"formula": "TiO2", "space_group": "I4_1/amd", "share_of_atoms": 0.333, "formation_energy_eV_per_atom": -3.301, "structure_is_from": "the Materials Project"}], "energy_above_that_mixture_meV_per_atom": 90}, "structure": {"cell": {"a": 4.616, "c": 9.126}, "sites": [["Cr", "2a", 0, 0, 0], ["Hf", "2a", 0, 0, 0.3308], ["Ti", "2a", 0, 0, 0.6694], ["O", "4c", 0.1859, 0.1859, 0.8353], ["O", "4c", 0.2013, 0.2013, 0.1562], ["O", "4c", 0.2083, 0.2083, 0.506]], "relaxed_in": "r²SCAN+U (U = 1 eV on Cr and 1.4 eV on Ti)", "before_relaxation": {"source": "a calculated one from the Alexandria database", "space_group": "P4_2nm", "cell": {"a": 4.667, "c": 9.191}, "sites": [["Cr", "2a", 0, 0, 0], ["Hf", "2a", 0, 0, 0.3313], ["Ti", "2a", 0, 0, 0.6691], ["O", "4c", 0.187, 0.187, 0.834], ["O", "4c", 0.2011, 0.2011, 0.1577], ["O", "4c", 0.2058, 0.2058, 0.5058]]}}, "notes_on_the_results": {"notes": ["Through its 6 O, Cr shares edges with 1 Hf and 1 Ti, and corners with 4 Hf and 4 Ti. Through its 6 O, Hf shares edges with 1 Cr and 1 Ti, and corners with 4 Cr and 4 Ti. Through its 6 O, Ti shares edges with 1 Cr and 1 Hf, and corners with 4 Cr and 4 Hf.", "The TiO₂ in the mixture lies 8 meV per atom below its usual form, which is in space group P4_2/mnm (COD 9001681).", "Occupations of the d shells' natural orbitals, out of 1 for each spin, with U = 1 eV on Cr and 1.4 eV on Ti: Cr, majority 0.97 × 2, 0.40, 0.39, 0.38 and minority 0.31 × 2, 0.18, 0.14, 0.11; Ti, majority 0.30 × 2, 0.18 × 2, 0.13 and minority 0.29 × 2, 0.16 × 2, 0.12.", "The electrons with a U may settle in several states, and this is the lowest that a search found in this cell.", "The band gap is indirect, from Z to a point near k = (0.18, 0.13, 0). Both edges of the gap belong to the majority spin. The least direct gap within one spin lies at Z. Here k is in the reciprocal axes of the conventional cell.", "In our tests on oxides of tetravalent or pentavalent Cr, so narrow a gap in r²SCAN with a U was typically a quarter of HSE06's. So it may be several times too narrow, though the only one that we could set against measurement was too wide."]}, "run_times": {"relaxation_and_ground_state": ["The learned potential PET-OMat, first guess at the structure, which DFT may not use (18 atoms): 7 s on 4 vCPUs (AMD EPYC).", "r²SCAN+U single point, 15 runs (18 atoms): from 15 s (32 k-points, spin-polarised, light settings) to 54 s (75 k-points, spin-polarised) on 4 vCPUs (AMD EPYC), summing to 7.6 min.", "r²SCAN+U single point, 13 runs (spin-polarised): from 16 s (18 atoms, 128 k-points, light settings) to 60 s (72 atoms, 32 k-points, light settings) on 16 vCPUs (AMD EPYC), summing to 6.8 min.", "r²SCAN+U search for the lowest filling of the orbitals, 2 runs (18 atoms, 18 k-points, spin-polarised, light settings): 16 to 79 s each on 4 vCPUs (AMD EPYC).", "r²SCAN+U relaxation (18 atoms, 100 k-points, spin-polarised, 6 steps): 22 s on 16 vCPUs (AMD EPYC).", "r²SCAN+U single point with band energies, 2 runs (18 atoms, 196 k-points, spin-polarised): 18 s (bands at 17 k-points) and 30 s (bands at 73 k-points) on 16 vCPUs (AMD EPYC).", "r²SCAN+U single point with band energies (18 atoms, 64 k-points, bands at 15 k-points, spin-polarised): 30 s on 4 vCPUs (AMD EPYC).", "r²SCAN+U+SOC single point with band energies (18 atoms, 64 k-points, bands at 15 k-points): 29 s on 16 vCPUs (AMD EPYC).", "Together these used 2.9 vCPU-hours."]}}